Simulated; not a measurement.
{"formula": "MgFeV(P2O7)2", "space_group": "P1", "property": "magnetic ordering temperature, exchange couplings and magnons", "method": {"name": "r²SCAN+U (U = 2.5 eV on Fe and 1 eV on V) fit to collinear orders' energies, with a classical Monte Carlo", "program": "The DFT code and UppASD 6.0.2", "known_error": "On oxides and fluorides with a U it was mostly too low, and came within a quarter of the measured ordering temperature for 7 of 9 in our first test but only 1 of 11 in a second, where it gave 0.1 to 2 times the measured one, and it was far too high for a ferromagnetic iodide."}, "notes": ["The couplings are from the energies of collinear orders, with the relaxed crystal held. 28 runs were made, in cells of up to 42 atoms. The k-meshes have 20 to 45 points.", "The magnons are from linear spin-wave theory without anisotropy.", "The Curie–Weiss temperature is much rougher than an ordering temperature, and can have the wrong sign where couplings compete.", "A coupling's neighbours are the number of such pairs that an atom of its first site has, on average.", "With a U the couplings and magnons may still be too strong. Classical spins order too low, which can hide that in the temperature.", "The remaining notes are on the crystal's structure and ground state.", "In our tests on oxides, the gap in r²SCAN with a U missed measured ones by 0.5 eV on average, and was about as often too wide as too narrow.", "r²SCAN+U can choose the wrong magnetic order, or give one to a crystal that really has none."], "caution": "Some of these results are doubtful; see the notes after them.", "structure": {"cell": {"a": 5.016, "b": 6.961, "c": 8.034, "alpha": 90.27, "beta": 90.23, "gamma": 106.42}, "sites": [["Mg", "1a", 0.0023, 0.0039, -0.0038], ["Fe", "1a", 0.8983, 0.6511, 0.671], ["V", "1a", 0.5144, 0.2258, 0.2016], ["P", "1a", 0.0956, 0.4466, 0.0059], ["P", "1a", 0.3194, 0.432, 0.5031], ["P", "1a", 0.4614, 0.8355, 0.9336], ["P", "1a", 0.9383, 0.0409, 0.4121], ["O", "1a", 0.1075, 0.0307, 0.2523], ["O", "1a", 0.1399, 0.5727, 0.5161], ["O", "1a", 0.1315, 0.2056, 0.533], ["O", "1a", 0.2308, 0.8799, 0.8328], ["O", "1a", 0.2533, 0.285, 0.0072], ["O", "1a", 0.3226, 0.6548, 0.0543], ["O", "1a", 0.4379, 0.4367, 0.3295], ["O", "1a", 0.5407, 0.4636, 0.6372], ["O", "1a", 0.6016, 0.0153, 0.0465], ["O", "1a", 0.6794, 0.1067, 0.3749], ["O", "1a", 0.7081, 0.7941, 0.8488], ["O", "1a", 0.8757, 0.4142, 0.1378], ["O", "1a", 0.8662, 0.8522, 0.5121], ["O", "1a", 0.9909, 0.4668, 0.8333]], "relaxed_in": "r²SCAN+U (U = 2.5 eV on Fe and 1 eV on V)", "starting_structure": "a calculated one from the Materials Project"}, "values": {"neel_temperature_K": 8.7, "mean_field_temperature_K": 14, "curie_weiss_temperature_K": -11, "model_keeps_the_order": true, "magnon_bandwidth_meV": 3.3, "fastest_magnon_speed_km_per_s": 1.1, "slowest_magnon_speed_km_per_s": 0.25, "mean_spins_with_what_they_induce_μB": {"Fe": 5.0, "V": 2.0}, "chief_couplings": [{"pair": "Fe–V", "distance_Å": 4.83, "neighbours": 1, "spins": "opposed", "J_meV": -0.72}, {"pair": "Fe–V", "distance_Å": 5.25, "neighbours": 1, "spins": "opposed", "J_meV": -0.89}, {"pair": "Fe–V", "distance_Å": 5.75, "neighbours": 1, "spins": "opposed", "J_meV": -0.21}, {"pair": "Fe–V", "distance_Å": 6.04, "neighbours": 1, "spins": "opposed", "J_meV": -0.3}, {"pair": "Fe–V", "distance_Å": 6.14, "neighbours": 1, "spins": "parallel", "J_meV": -0.56}, {"pair": "Fe–V", "distance_Å": 6.19, "neighbours": 1, "spins": "parallel", "J_meV": 0.31}, {"pair": "Fe–V", "distance_Å": 6.46, "neighbours": 1, "spins": "parallel", "J_meV": 0.41}, {"pair": "Fe–V", "distance_Å": 6.49, "neighbours": 1, "spins": "parallel", "J_meV": 0.19}, {"pair": "Fe–Fe", "distance_Å": 5.02, "neighbours": 2, "spins": "opposed", "J_meV": -0.81}, {"pair": "Fe–Fe", "distance_Å": 6.96, "neighbours": 2, "spins": "opposed", "J_meV": -0.02}, {"pair": "Fe–Fe", "distance_Å": 7.34, "neighbours": 2, "spins": "parallel", "J_meV": -0.08}, {"pair": "V–V", "distance_Å": 5.02, "neighbours": 2, "spins": "opposed", "J_meV": -0.29}]}, "ground_state": {"method": "r²SCAN+U", "program": "dft", "energy_above_hull_meV_per_atom": 60, "magnetic_order": "antiferromagnetic"}, "notes_on_the_results": {"notes": ["Some of its fitted couplings may be false, so none of these values can be relied on.", "They are fitted to E = −Σ J e·e over pairs of unit vectors, so a positive J favours parallel spins. There are 16 couplings, out to 8.0 Å, which take in those of longer bonds. Of the couplings, 4 are too small to tell from none, and taken as none. The fit has no separate term for 2 bonds within that reach, the shortest at 7.70 Å, so their couplings are either missing or taken in by others. The fit misses the energies by 0.01 meV per spin, where those energies span 3.3 meV per spin.", "All of one atom's couplings add up to: Fe +3.96, V +3.06 meV. In such a sum each counts as positive where it favours this order. In the model, parallel spins lie 3.2 meV per spin above this order, with the structure held.", "In the model this order is stable against every small turn, so no spiral, canting or other order lies lower.", "The fit has strong couplings of opposite signs at about 6.1 Å. They may stand in for a longer bond that it lacks, in which case its ordering temperature and magnons may be far off.", "With the same couplings, quantum spins that all had one S would have mean-field and Curie–Weiss temperatures (S + 1)/S times as large as these classical ones. But the model's moments differ in size, and if the real spins do too, no such factor holds."]}, "run_times": {"this_property": ["r²SCAN+U single point, 28 runs (spin-polarised): from 18 s (42 atoms, 3×3×3 k-mesh) to 91 s (42 atoms, 36 k-points) on 16 vCPUs, summing to 22 min.", "UppASD, classical Heisenberg Monte Carlo temperature scan with the model's ground state and spin waves (4 spins and 24 couplings per cell, supercells of some thousands of spins): 14 s on 16 vCPUs (Intel Xeon).", "Together these used 5.9 vCPU-hours."]}}